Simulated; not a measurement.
{"formula": "AgSbS2", "space_group": "P2/c", "property": "band gap", "method": {"name": "HSE06, without phonons or spin–orbit coupling, but for the values that name the coupling", "program": "dft", "known_error": "In our tests on 80 compounds of Cu or Ag, HSE06 missed the measured gap by 0.35 eV on average, and was usually too narrow."}, "notes": ["HSE06's band edges were sought on its k-mesh, at points where the ground state's bands lie at or near their edges, and where its own levels pointed to a narrower gap. So a place that symmetry doesn't fix is usually taken from those bands, and is only rough.", "The change that spin–orbit coupling makes to the gap is from HSE06 made self-consistent with it.", "Coordinates of k are in the reciprocal axes of the conventional cell."], "caution": "The crystal's structure or ground state is in some doubt; see the notes after the results.", "values": {"band_gap_eV": 1.23, "gap_type": "indirect", "valence_top_at": "near k = (0.42, 0.5, −0.41)", "conduction_bottom_at": "near k = (0.46, 0.5, −0.6)", "least_direct_gap_eV": 1.29, "least_direct_gap_at": "near k = (0.46, 0.5, −0.52)", "band_gap_with_spin_orbit_eV": 1.2, "least_direct_gap_with_spin_orbit_eV": 1.25}, "measured": ["Measured on AgSbS2 (phase not stated): band gap 1.72 eV.", "Measured on AgSbS2 (miargyrite, monoclinic, Cc): band gap 1.72 eV (powder, diffuse reflectance spectroscopy).", "Measured on AgSbS2 (phase not stated): band gap 1.73 eV."], "structure": {"cell": {"a": 5.667, "b": 5.777, "c": 12.194, "beta": 116.35}, "sites": [["Ag", "4g", 0.1257, 0.2238, 0.1271], ["Sb", "4g", 0.3909, 0.2622, 0.8772], ["S", "4g", 0.1754, 0.2365, 0.6244], ["S", "4g", 0.3606, 0.3137, 0.3703]], "relaxed_in": "r²SCAN", "starting_structure": "a calculated one from the Alexandria database"}, "ground_state": {"method": "r²SCAN", "program": "dft", "energy_above_hull_meV_per_atom": 32, "band_gap_eV": 0.88, "band_gap_with_spin_orbit_eV": 0.85, "magnetic_order": "none"}, "notes_on_the_results": {"notes": ["At their nearest, the two edges' k-points lie 0.10 Å⁻¹ apart.", "The remaining notes are on the crystal's structure and ground state.", "The crystal lies 32 meV per atom above another structure of this formula, a measured one (COD 9002733) in space group C2/c."]}, "run_times": {"this_property": ["HSE06 single point with band energies (16 atoms, 60 k-points, bands at 11 k-points): 57 s on 32 vCPUs (Intel Xeon).", "HSE06 single point with band energies (16 atoms, 12 k-points, bands at 3 k-points): 25 s on 16 vCPUs (Intel Xeon).", "HSE06+SOC single point with band energies (16 atoms, 12 k-points, bands at 3 k-points): 1.7 min on 32 vCPUs (Intel Xeon).", "Together these used 92 vCPU-minutes."]}}